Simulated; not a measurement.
{"reaction": "[Zr(OH)₄(H₂O)₂] + HSO₃⁻ + H⁺ ⇌ [Zr(SO₃)(OH)₂(H₂O)₄]", "what": "Exchange of hydroxide, oxide or water for HSO₃⁻, and a proton, to give Zr(IV) with 1 × sulfite, at a net charge of 0", "ligand": {"name": "sulfite", "as_a_neutral_molecule": "H₂SO₃", "SMILES_without_its_movable_protons,_and_with_its_donors_numbered": "[O-:1][S:4]([O-:2])=[O:3]"}, "about": "An equilibrium in water at 25 °C and infinite dilution, of the sort that decides what wet etches, cleans and polishes dissolve and keep in solution. A complex here has one central atom, and is given in its lowest form found, with whatever number of bound waters that has. Ions and ligands are crossed to fill series, so many of these species would really precipitate, polymerise or react further, or form too slowly to be seen, and none of that is considered.", "series": ["Exchange of hydroxide, oxide or water for HSO₃⁻, and a proton, to give M(IV) with 1 × sulfite, at a net charge of 0", "Exchange of hydroxide, oxide or water for L, with a charge of −1, and a proton, to give Zr(IV) with 1 × L, at a net charge of 0", "Exchange of hydroxide, oxide or water for HSO₃⁻, and a proton, to give Zr(IV) with n × sulfite, at a net charge of 0", "Exchange of hydroxide, oxide or water for HSO₃⁻, and a proton, to give Zr(IV) with 1 × sulfite, at a net charge of q"], "method": {"solvent": "There are two models of the water, both inside a continuum. The fuller one gives each solute 12 explicit outer waters, beyond any that are bound to its centre. The other has no outer waters. The continuum has no hydrogen bonds, and hydrates small or highly charged ions too weakly, so without outer waters a reaction that neutralises charge is often too favourable by many powers of ten.", "structures": "The learned potential OrbMol-v2, with a cheap continuum and corrections from DFT, searched the number of bound waters, the donors, the protons' places, the shape and the conformation. The lowest forms were then relaxed in B3LYP-D4 by PySCF, in C-PCM water with SMD's radii, with def2-SVP on H to F, def2-TZVP on heavier atoms (less the main groups' f functions), and diffuse functions on N, chalcogens and halogens. They were ranked by their free energy in ωB97M-V, the main method, less 8 kJ/mol for each bound water, which is our estimate of its gain from outer waters. The lowest was given outer waters, as were any close second and any likely form with one or two more bound waters, which may last only among outer ones. The lowest of those was then taken, by that method and the potential's vibrations, or by DFT's own where those were in doubt. It's used in every method. The model with no outer waters uses the form from which that cluster was begun, which needn't be its own lowest. Except under its clusters, a species is described below as it is with no outer waters.", "outer_waters": "The learned potential searched about 250 arrangements of the outer waters on that form, and B3LYP-D4 relaxed the whole of the likeliest cluster in which the solute keeps its protons and ligands. Its vibrations are from one-sided differences of DFT's forces, less the potential's estimate of their anharmonic error. A solute X has the chemical potential of X(H₂O)₁₂, less that of (H₂O)₁₂ at a twelfth of the liquid's concentration. One minimum so stands for the liquid's many arrangements. Bound waters may come off as it relaxes, which leaves more than 12 outer ones, and those further ones are subtracted at water's own chemical potential. The solute's conformation isn't searched again among the waters, so it may keep an inner hydrogen bond that they would really open. A free ligand, or an ion with only water's ligands, usually has the mean of two or three independent searches. Any CCSD(T) value with outer waters is ωB97M-V's, plus what CCSD(T) changes in the reaction without them, in which each proton is for this counted as H₃O⁺ less H₂O. There is none if a species has another form among the waters.", "free_energies": "All methods share the terms for nuclear motion: a rigid rotor with B3LYP-D4's unscaled harmonic vibrations, from differences of its forces, with Grimme's free-rotor entropy for modes under about 100 cm⁻¹. Small imaginary wavenumbers, which waters' nearly free turns often give, count as real. The terms include the spin's multiplicity and the symmetry number, which for a complex and its clusters is that of its donors on the nearest ideal polyhedron, halved if it's chiral and its ligand isn't. A linear complex has the whole molecule's, if that is larger. Other forms, conformers and orbital degeneracy aren't counted. Solutes are at 1 mol/L, and water is the pure liquid.", "stand_ins": "So it searched again, with a closed-shell element standing in for the centre, for the outer waters of [Zr(OH)₄(H₂O)₂], and for the outer waters of [Zr(SO₃)(OH)₂(H₂O)₄]. DFT relaxed both results with the real element, and the second was taken if it was clearly lower or a new form.", "energies": "Final energies are single points by PySCF, in the def2-TZVPD basis with density fitting, in SMD's continuum of water at 25 °C, with SMD18's radii for Br and I and at least 2 Å for each metal. Elements past Kr have def2's scalar-relativistic core potentials, and there is no other relativity, no spin–orbit coupling and no counterpoise correction. The second continuum is C-PCM, with 1.2 times the van der Waals radii (1.32 Å for H, and at least 2.4 Å for metals) and no surface tensions. The values in a vacuum are on the same structures. There most ions with two or more negative charges don't bind their last electrons, which only the basis holds in. CCSD(T) is a composite estimate of its basis limit in a vacuum, with ωB97M-V's solvation energy added: Hartree–Fock in quadruple zeta, MP2's correlation extrapolated from triple and quadruple zeta (both by PySCF), and Psi4's DLPNO-CCSD(T) less its local MP2 in triple zeta, with its normal cut-offs, but for a tight one on pairs and looser ones on triples. The bases are jun-cc-pV(n+d)Z for H, B to F and Al to Cl, cc-pwCVnZ for the d block, and aug-cc-pwCVnZ less its highest diffuse shell for the heavier p block, with core potentials from Cu on. The d block's outer cores and the heavier p block's d shells are correlated, and other cores are frozen. On 14 small reactions of ours, the local approximation was 0.014 eV (0.6% of their mean size) from canonical CCSD(T) on average, and at most 0.04 eV (3%), and bound every complex a little too weakly. ", "water": "With outer waters, a water molecule's chemical potential is the step from (H₂O)₁₂ to (H₂O)₁₃, by the means of about 16 searches of each. Without them, it's that of one molecule in the continuum, at 55.34 mol/L.", "protons": "With outer waters, the proton's chemical potential is calculated, as the step from (H₂O)₁₂ to H⁺(H₂O)₁₂. Without them it isn't calculated: its hydration free energy is −1112.5 kJ/mol, which Tissandier and colleagues derived from measurements (as given by Kelly, Cramer and Truhlar, J. Phys. Chem. B 111, 408).", "properties": "Charges, spins and Wiberg's bond orders are of ωB97M-V's orbitals in SMD, in intrinsic atomic orbitals that are built on the free atoms' Hartree–Fock orbitals. The frontier levels are that calculation's too, where the lowest empty one is often a diffuse state, and the dipole is about the centre of mass.", "tests": "Of 464 species that were searched again with twice the starts, 13 came out over 14 kJ/mol lower with outer waters, which is 2.5 powers of ten in a constant, and 13 as much higher. The largest fall was 25 kJ/mol. Of 925 searches of outer waters on ions that had several, 1 ended over 25 kJ/mol above their middle one, or the lower of two. Such a stray is left out, but wouldn't be noticed in a complex with a ligand, which nearly always has only one. In 189 reactions with no outer waters, ωB97M-V/def2-QZVPPD was 2.9 kJ/mol from the main method on average (4.2% of their free energies' mean size). In 189 reactions with no outer waters, ωB97M-V by Psi4 was 0.9 kJ/mol from the main method on average (1.3% of their free energies' mean size).", "runs": "The runs below include those on rival forms, whose warnings needn't apply to the forms that are used."}, "results": [{"model": "with 12 outer waters", "equation": "[Zr(OH)₄(H₂O)₂] + HSO₃⁻ + H⁺ ⇌ [Zr(SO₃)(OH)₂(H₂O)₄]", "known_error": "We found too few measured constants of this sort to check it. As a rough guide, this is the check of our binding constants. Against 553 binding constants that were measured, or follow from measured constants, ωB97M-V's values with 12 outer waters were 2.5 powers of ten off on average (50% of their mean size), with a mean error of +1.8.", "scatter": "Independent searches of one solute's outer waters scatter by about 6 kJ/mol, which here is a standard deviation of about 1.3 in the value.", "log₁₀ K of exchange": {"ωB97M-V": 11.7, "PBE0-D3(BJ)": 7.1, "r²SCAN-D4": 8.0, "CCSD(T)": 12.7}, "agreement": "The 4 methods agree in sign, and span 5.6, or 48% of ωB97M-V's value. They share the structures and the model of the water, whose errors aren't in that spread."}, {"model": "with no outer waters", "equation": "[Zr(OH)₄(H₂O)₂] + HSO₃⁻ + H⁺ ⇌ [Zr(SO₃)(OH)₂(H₂O)₄]", "known_error": "We found too few measured constants of this sort to check it. As a rough guide, this is the check of our binding constants. Against 553 binding constants that were measured, or follow from measured constants, ωB97M-V's values with no outer waters were 9.3 powers of ten off on average (185% of their mean size), with a mean error of +9.3.", "log₁₀ K of exchange": {"ωB97M-V": 6.1, "PBE0-D3(BJ)": 6.6, "r²SCAN-D4": 6.9, "LC-ωPBE-D3(BJ)": 7.9, "CCSD(T)": 8.7}, "agreement": "The 5 methods agree in sign, and span 2.6, or 43% of ωB97M-V's value. They share the structures and the model of the water, whose errors aren't in that spread.", "in_another_continuum": {"ωB97M-V in C-PCM": 6.5}}], "free_energy's_parts_kJ_per_mol": {"ωB97M-V energy in a vacuum": -1486.3, "ωB97M-V SMD solvation": 219.3, "the protons' cited hydration": 1112.5, "B3LYP-D4 nuclear motion, with spin and symmetry": 119.7, "total with no outer waters": -34.7, "ωB97M-V change to the model with outer waters": -32.0, "total with 12 outer waters": -66.8}, "species": [{"species": "[Zr(OH)₄(H₂O)₂]", "spin": "singlet", "coordination_number": 6, "shape": "distorted octahedral", "opposite_each_other": ["H₂O and OH", "H₂O and OH", "OH and OH"], "bonds_to_the_centre": [{"donor": "OH", "B3LYP-D4_lengths_Å": [2.015, 2.015, 2.033, 2.061], "ωB97M-V_bond_orders": [0.83, 0.83, 0.79, 0.7]}, {"donor": "H₂O", "B3LYP-D4_lengths_Å": [2.362, 2.386], "ωB97M-V_bond_orders": [0.27, 0.25]}], "ωB97M-V_charges_e": {"Zr": 1.71, "H₂O, on average": 0.15, "OH, on average": -0.51}, "most_positive_proton": {"on": "O", "ωB97M-V_charge_e": 0.434, "B3LYP-D4_bond_length_Å": 0.97}, "ωB97M-V_levels_eV": {"highest filled": -10.62, "lowest empty": 0.563}, "ωB97M-V_dipole_D": 12.21, "ωB97M-V_SMD_solvation_energy_kJ_per_mol": -176.8, "CCSD_T1_diagnostic": 0.0161, "B3LYP-D4_zero_point_energy_kJ_per_mol": 250.1, "symmetry_number": 2, "searched": {"relaxations by the learned potential": 264, "constitutions ranked by DFT": 14, "forms that DFT began to relax": 6}, "other_forms": [{"form": "[Zr(OH)₄(H₂O)]", "spin": "singlet", "shape": "trigonal bipyramidal", "donors": {"OH": 4, "H₂O": 1}, "free_energy_above_it_with_no_outer_waters_kJ_per_mol": {"ωB97M-V": 7.4, "PBE0-D3(BJ)": 0.7, "r²SCAN-D4": 7.3, "LC-ωPBE-D3(BJ)": 3.1}}, {"form": "[Zr(OH)₄(H₂O)₃]", "spin": "singlet", "shape": "capped octahedral", "donors": {"H₂O": 3, "OH": 4}, "free_energy_above_it_with_no_outer_waters_kJ_per_mol": {"ωB97M-V": 27.1, "PBE0-D3(BJ)": 32.0, "r²SCAN-D4": 24.3, "LC-ωPBE-D3(BJ)": 34.2}}], "its_clusters_with_outer_waters": [{"hydrogen_bonds_given_to_the_outer_waters": 7, "hydrogen_bonds_taken_from_them": 5, "ωB97M-V_charge_on_them_e": 0.01, "B3LYP-D4_bonds_to_the_centre_Å": {"OH": [2.018, 2.043, 2.054, 2.1], "H₂O": [2.294, 2.315]}, "ωB97M-V_chemical_potential_less_that_with_no_outer_waters_kJ_per_mol": -18.4}, {"hydrogen_bonds_given_to_the_outer_waters": 7, "hydrogen_bonds_taken_from_them": 4, "ωB97M-V_charge_on_them_e": 0.1, "B3LYP-D4_bonds_to_the_centre_Å": {"OH": [2.018, 2.028, 2.04, 2.074], "H₂O": [2.307, 2.366]}, "ωB97M-V_chemical_potential_less_that_with_no_outer_waters_kJ_per_mol": -4.7}, {"hydrogen_bonds_given_to_the_outer_waters": 8, "hydrogen_bonds_taken_from_them": 7, "ωB97M-V_charge_on_them_e": -0.05, "B3LYP-D4_bonds_to_the_centre_Å": {"OH": [2.003, 2.031, 2.077, 2.115], "H₂O": [2.304, 2.339]}, "ωB97M-V_chemical_potential_less_that_with_no_outer_waters_kJ_per_mol": -9.5}]}, {"species": "HSO₃⁻", "spin": "singlet", "the_ligands'_movable_protons_are_on": {"O": 1}, "most_positive_proton": {"on": "O", "ωB97M-V_charge_e": 0.393, "B3LYP-D4_bond_length_Å": 0.974}, "ωB97M-V_most_negative_donor's_charge_e": -1.08, "ωB97M-V_levels_eV": {"highest filled": -8.952, "lowest empty": 1.241}, "ωB97M-V_dipole_D": 4.42, "ωB97M-V_SMD_solvation_energy_kJ_per_mol": -289.7, "CCSD_T1_diagnostic": 0.0192, "B3LYP-D4_zero_point_energy_kJ_per_mol": 53.7, "symmetry_number": 1, "searched": {"relaxations by the learned potential": 176, "constitutions ranked by DFT": 2, "forms that DFT began to relax": 3}, "other_forms": [{"form": "HSO₃⁻", "spin": "singlet", "the_ligands'_movable_protons_are_on": {"S": 1}, "free_energy_above_it_with_no_outer_waters_kJ_per_mol": {"ωB97M-V": 0.1, "PBE0-D3(BJ)": -12.4, "r²SCAN-D4": -10.5, "LC-ωPBE-D3(BJ)": -19.4}}], "forms_compared_with_outer_waters": {"about": "Each is from its own search, and as DFT left it. Their free energies are by ωB97M-V and the learned potential's vibrations, and are unsure by about 10 kJ/mol. ", "forms": [{"form": "HSO₃⁻", "spin": "singlet", "the_ligands'_movable_protons_are_on": {"O": 1}, "free_energy_kJ_per_mol": 0}, {"form": "HSO₃⁻", "spin": "singlet", "the_ligands'_movable_protons_are_on": {"S": 1}, "free_energy_kJ_per_mol": 15}]}, "its_clusters_with_outer_waters": [{"hydrogen_bonds_given_to_the_outer_waters": 1, "hydrogen_bonds_taken_from_them": 7, "ωB97M-V_charge_on_them_e": -0.31, "ωB97M-V_chemical_potential_less_that_with_no_outer_waters_kJ_per_mol": 1.4}, {"hydrogen_bonds_given_to_the_outer_waters": 1, "hydrogen_bonds_taken_from_them": 5, "ωB97M-V_charge_on_them_e": -0.25, "ωB97M-V_chemical_potential_less_that_with_no_outer_waters_kJ_per_mol": 1.4}, {"hydrogen_bonds_given_to_the_outer_waters": 1, "hydrogen_bonds_taken_from_them": 6, "ωB97M-V_charge_on_them_e": -0.27, "ωB97M-V_chemical_potential_less_that_with_no_outer_waters_kJ_per_mol": -0.4}]}, {"species": "[Zr(SO₃)(OH)₂(H₂O)₄]", "spin": "singlet", "coordination_number": 8, "shape": "dodecahedral", "bonds_to_the_centre": [{"donor": "O of SO₃", "B3LYP-D4_lengths_Å": [2.198, 2.241], "ωB97M-V_bond_orders": [0.49, 0.44]}, {"donor": "OH", "B3LYP-D4_lengths_Å": [2.029, 2.046], "ωB97M-V_bond_orders": [0.8, 0.75]}, {"donor": "H₂O", "B3LYP-D4_lengths_Å": [2.35, 2.357, 2.365, 2.395], "ωB97M-V_bond_orders": [0.3, 0.29, 0.29, 0.27]}], "ωB97M-V_charges_e": {"Zr": 1.67, "SO₃": -1.34, "H₂O, on average": 0.17, "OH, on average": -0.5}, "most_positive_proton": {"on": "O", "ωB97M-V_charge_e": 0.433, "B3LYP-D4_bond_length_Å": 0.971}, "ωB97M-V_levels_eV": {"highest filled": -9.014, "lowest empty": 0.589}, "ωB97M-V_dipole_D": 12.88, "ωB97M-V_SMD_solvation_energy_kJ_per_mol": -247.1, "CCSD_T1_diagnostic": 0.017, "B3LYP-D4_zero_point_energy_kJ_per_mol": 356.2, "symmetry_number": 0.5, "searched": {"relaxations by the learned potential": 220, "constitutions ranked by DFT": 32, "forms that DFT began to relax": 9}, "other_forms": [{"form": "[Zr(SO₃)(OH)₂(H₂O)₃]", "spin": "singlet", "shape": "pentagonal bipyramidal", "donors": {"O of SO₃": 2, "H₂O": 3, "OH": 2}, "free_energy_above_it_with_no_outer_waters_kJ_per_mol": {"ωB97M-V": -21.7, "PBE0-D3(BJ)": -29.1, "r²SCAN-D4": -21.7, "LC-ωPBE-D3(BJ)": -27.9}}, {"form": "[Zr(SO₃)(OH)₂(H₂O)₂]", "spin": "singlet", "shape": "octahedral", "donors": {"O of SO₃": 2, "H₂O": 2, "OH": 2}, "free_energy_above_it_with_no_outer_waters_kJ_per_mol": {"ωB97M-V": -9.8, "PBE0-D3(BJ)": -22.0, "r²SCAN-D4": -8.7, "LC-ωPBE-D3(BJ)": -19.3}}], "B3LYP-D4_harmonic_wavenumbers_cm⁻¹": "70 75 94 102 121 124 139 144 160 166 175 189 195 204 210 219 223 230 248 265 276 278 285 301 319 404 431 444 447 461 488 512 551 560 567 573 602 614 638 647 754 848 1060 1548 1558 1566 1573 3735 3738 3746 3748 3813 3818 3820 3822 3828 3831", "B3LYP-D4_atoms_Å": "Zr 0.000 0.000 0.000; O 1.032 1.004 1.661; S 0.134 0.558 2.895; O -0.955 -0.178 2.019; O -0.492 1.789 3.452; O 0.797 -2.054 0.839; O 2.360 -0.235 -0.336; O 0.245 -0.805 -1.865; O -1.771 -1.540 -0.120; O -1.543 1.252 -0.410; O 0.854 1.952 -1.028; H 0.405 -2.412 1.652; H 1.761 -2.100 0.947; H 2.657 -0.181 -1.259; H 2.906 0.394 0.164; H -0.524 -1.158 -2.335; H -1.531 -2.430 -0.426; H -2.186 -1.662 0.751; H -2.413 1.039 -0.047; H 0.179 2.649 -0.972; H 1.657 2.326 -0.630", "forms_compared_with_outer_waters": {"about": "Each is from its own search, and as DFT left it. Their free energies are by ωB97M-V and the learned potential's vibrations, and are unsure by about 10 kJ/mol. ", "forms": [{"form": "[Zr(SO₃)(OH)₂(H₂O)₄]", "spin": "singlet", "shape": "dodecahedral", "donors": {"O of SO₃": 2, "H₂O": 4, "OH": 2}, "free_energy_kJ_per_mol": 0}, {"form": "[Zr(SO₃)(OH)₂(H₂O)₃]", "spin": "singlet", "shape": "pentagonal bipyramidal", "donors": {"O of SO₃": 2, "H₂O": 3, "OH": 2}, "free_energy_kJ_per_mol": 8}]}, "its_clusters_with_outer_waters": [{"hydrogen_bonds_given_to_the_outer_waters": 8, "hydrogen_bonds_taken_from_them": 7, "ωB97M-V_charge_on_them_e": 0.09, "B3LYP-D4_bonds_to_the_centre_Å": {"O of SO₃": [2.251, 2.307], "OH": [2.048, 2.07], "H₂O": [2.27, 2.318, 2.348, 2.348]}, "ωB97M-V_chemical_potential_less_that_with_no_outer_waters_kJ_per_mol": -35.0}], "the_first_cluster's_B3LYP-D4_atoms_Å": "Zr 0.000 0.000 0.000; O 1.119 0.742 1.806; S 0.322 0.061 2.990; O -0.676 -0.720 2.085; O -0.466 1.165 3.650; O 1.018 -2.022 0.159; O 2.262 0.172 -0.607; O -0.127 -0.189 -2.057; O -1.699 -1.543 -0.327; O -1.665 1.167 0.249; O 0.474 2.206 -0.649; H 0.501 -2.809 0.450; H 1.930 -2.084 0.562; H 2.434 -0.100 -1.542; H 2.699 1.045 -0.486; H -0.856 -0.758 -2.344; H -1.471 -2.481 -0.142; H -2.511 -1.364 0.227; H -2.241 1.029 1.022; H -0.168 2.777 -0.200; H 1.378 2.584 -0.496; O 0.857 3.616 3.244; H 0.365 2.779 3.404; H 0.776 4.115 4.071; O 2.213 -0.541 -3.236; H 2.377 -1.485 -3.379; H 1.259 -0.479 -2.942; O -0.811 -3.936 0.726; H -0.915 -4.872 0.504; H -1.350 -3.757 1.538; O -3.118 1.002 2.774; H -2.217 1.121 3.156; H -3.586 1.835 2.928; O -5.441 -0.008 -0.839; H -5.732 -0.646 -1.508; H -4.706 0.502 -1.270; O 3.471 3.272 2.370; H 3.724 2.345 2.544; H 2.555 3.360 2.731; O 3.044 2.784 -0.236; H 3.248 3.055 0.701; H 3.581 3.341 -0.819; O -3.335 1.435 -1.813; H -2.680 1.342 -1.062; H -2.905 1.007 -2.569; O 3.766 0.354 2.351; H 2.810 0.513 2.144; H 3.796 0.158 3.300; O -3.921 -1.148 1.147; H -3.721 -0.401 1.751; H -4.542 -0.778 0.472; O -2.216 -2.860 2.784; H -1.635 -2.072 2.646; H -3.037 -2.593 2.332; O 3.444 -2.220 1.284; H 4.118 -2.404 0.611; H 3.672 -1.328 1.637"}], "run_times": ["a search by a learned potential (OrbMol-v2, with a cheap continuum), with single points by B3LYP-D4 in C-PCM water in PySCF, 3 runs (3 to 21 atoms): 18 to 189 s each on 8 vCPUs (AMD EPYC).", "relaxation of the likeliest forms by B3LYP-D4 in C-PCM water, in PySCF, 2 runs (18 to 21 atoms): 296 to 765 s each on 8 vCPUs (Intel Xeon).", "a search by a learned potential (OrbMol-v2, with a cheap continuum), with single points and forces by B3LYP-D4 in C-PCM water in PySCF (21 atoms): 198 s on 8 vCPUs (Intel Xeon).", "relaxation of the likeliest forms by B3LYP-D4 in C-PCM water, in PySCF, 2 runs (3 to 5 atoms): 17 to 62 s each on 4 vCPUs (AMD EPYC).", "vibrations by B3LYP-D4 in C-PCM water, in PySCF, 4 runs (3 to 12 atoms): 5 to 289 s each on 4 vCPUs (AMD EPYC).", "def2-TZVPD single points in PySCF, in four functionals in SMD water, and in ωB97M-V also in C-PCM and a vacuum, 12 runs (3 to 21 atoms): 11 to 675 s each on 4 vCPUs (AMD EPYC).", "vibrations by B3LYP-D4 in C-PCM water, in PySCF, 5 runs (15 to 21 atoms): 204 to 545 s each on 16 vCPUs (AMD EPYC).", "a search for forms with more bound waters by a learned potential (OrbMol-v2, with a cheap continuum), with single points by B3LYP-D4 in C-PCM water in PySCF (21 atoms): 81 s on 8 vCPUs (Intel Xeon).", "a search of outer waters by a learned potential (OrbMol-v2, with a cheap continuum), 11 runs (41 to 57 atoms): 324 to 1,005 s each on 32 vCPUs (AMD EPYC, Intel Xeon).", "relaxation with outer waters by B3LYP-D4 in C-PCM water, in PySCF, 16 runs (41 to 57 atoms): 305 to 1,361 s each on 16 vCPUs (AMD EPYC, Intel Xeon).", "a search of outer waters by a learned potential (OrbMol-v2, with a cheap continuum), with a closed-shell stand-in for the centre, 5 runs (51 to 57 atoms): 748 to 1,856 s each on 32 vCPUs (AMD EPYC, Intel Xeon).", "vibrations with outer waters by B3LYP-D4 in C-PCM water, in PySCF, 12 runs (41 to 57 atoms): 1,179 to 4,604 s each on 32 vCPUs (AMD EPYC, Intel Xeon).", "def2-TZVPD single points in PySCF, in three functionals in SMD water, 3 runs (51 atoms): 867 to 1,027 s each on 16 vCPUs (AMD EPYC, Intel Xeon).", "def2-TZVPD single points in PySCF, in three functionals in SMD water, 6 runs (41 atoms): 715 to 1,202 s each on 8 vCPUs (AMD EPYC, Intel Xeon).", "a search by a learned potential (OrbMol-v2, with a cheap continuum), with single points and forces by B3LYP-D4 in C-PCM water in PySCF (24 atoms): 409 s on 16 vCPUs (AMD EPYC).", "def2-TZVPD single points in PySCF, in three functionals in SMD water, 2 runs (54 to 57 atoms): 834 to 915 s each on 32 vCPUs (AMD EPYC, Intel Xeon)."]}